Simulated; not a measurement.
{"formula": "Au4BiSb3", "space_group": "Pm-3m", "property": "Bader charges", "method": {"name": "r²SCAN, with Bader's analysis of the density", "program": "our DFT code", "known_error": "In our tests on over 100 crystals, our DFT code's and VASP's mean charges of an element differed by 0.01 e in the median, and by about 0.3 e at most, in perchlorates, where our DFT code's match a calculation with all the electrons."}, "notes": ["A Bader charge is not an oxidation state: in a salt it's usually smaller, and in an alloy it also counts how the atoms share the space.", "Our own script averages the atoms' charges, and gives any maximum of the density on a bond between two like atoms of a non-metal or metalloid to those atoms.", "Electrons between the atoms, as in an electride, count as an atom's unless the density has a maximum there.", "The values leave out spin–orbit coupling."], "structure": {"cell": {"a": 5.75}, "sites": [["Au", "1a", 0, 0, 0], ["Au", "3c", 0, 0.5, 0.5], ["Bi", "1b", 0.5, 0.5, 0.5], ["Sb", "3d", 0.5, 0, 0]], "relaxed_in": "r²SCAN", "starting_structure": "a calculated one from the Alexandria database"}, "values": {"mean_charges_e": {"Au": -0.57, "Bi": 0.67, "Sb": 0.53}, "mean_basin_volumes_Å3": {"Au": 24.3, "Bi": 23.4, "Sb": 23.2}}, "ground_state": {"method": "r²SCAN", "program": "our DFT code", "energy_above_hull_meV_per_atom": 38, "magnetic_order": "none"}, "run_times": {"this_property": ["Our DFT code, r²SCAN single point with Bader charges (8 atoms, 500 k-points): 8 s on 4 vCPUs (AMD EPYC)."]}}